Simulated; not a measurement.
{"material": "Pm-3n Nb₃Sn(110) on P6₃/mmc Ti₂AlN(0001)", "family": "joints between two conductors", "design": {"substrate": "Ti2AlN", "film": "Nb3Sn", "fit": 1}, "method": "One abrupt interface between two stoichiometric slabs in vacuum, at 0 K, with the film strained to the substrate. Indices are on the axes of each space group's standard setting. Each crystal was relaxed beforehand in r²SCAN+rVV10 in VASP. The learned potential PET-MAD ranked its faces and endings, and with D3 chose the arrangement, and but for magnetic metals and some other magnets set the film's thinning and inner displacements and each slab's far face, which DFT holds as they are. r²SCAN+rVV10 in our DFT code (PAW, 480 eV, dipole correction) relaxed up to 6 Å on each side of the interface, and the same atoms of each slab alone, for up to three pairs of endings. The values are those of the pair with the highest work of separation less the cost of its two cuts, which is the potential's less what the bare slabs gain in DFT.", "check_against_measurements": {"summary": "The works were compared with published values for 30 pairs. The 6 pairs of solid elements, whose values rest on estimated surface energies, were 0.27 J/m² off (root mean square), but the 24 of a metal on a carbide, nitride or boride, mostly measured as liquid drops and then raised by 28% (the median by which the solid metals' calculated surface energies exceed their liquids' measured surface tensions), were 1.3 J/m² too high on average, and their differences hardly beat predicting none (1.15 against 1.26 J/m²). The work functions of 41 faces, nearly all of elements, were 0.31 eV off, and 0.11 eV too low on average. Works between other compounds, and the distance, are unchecked. About a fifth of the library was added after this comparison: most of its magnets, ordered alloys and semimetals, every crystal of over 24 atoms, and those with Pr, Nd or a noble gas.", "properties": {"work of separation": {"bar": "missed, with an error in a change of 1.18 J/m², against a bar of 0.45 and 1.44 for predicting no change", "least_change_taken_as_resolved": "1.45 J/m²"}, "contact potential": {"bar": "missed, with an error in a change of 0.41 eV, against a bar of 0.30 and 0.82 for predicting no change", "least_change_taken_as_resolved": "0.45 eV"}}}, "warnings": ["Nothing tests how far the two crystals would react in time, or whether this interface could be grown. Other faces, endings or oxygen contents can give very different values."], "substrate": {"formula": "Ti2AlN", "space_group": "P6_3/mmc", "lattice_lengths_A": [2.975, 2.975, 13.605], "face": "(0001)", "cells_in_the_ending": 1, "outer_planes_before_relaxing": "Ti, N at 1.2 Å, Ti at 2.3 Å", "on_the_relaxed_bare_face": "each element's outermost atom lies at a depth of 0.0 Å for Ti, 1.1 Å for N and 4.5 Å for Al", "bare_work_function_eV": 4.88}, "film": {"formula": "Nb3Sn", "space_group": "Pm-3n", "lattice_lengths_A": [5.291, 5.291, 5.291], "face": "(110)", "cells_in_the_ending": 1, "outer_planes_before_relaxing": "Nb₂, Nb₂ at 0.9 Å, Nb₂ at 1.9 Å, Sn₂ at 2.8 Å", "on_the_relaxed_bare_face": "each element's outermost atom lies at a depth of 0.0 Å for Nb and 2.8 Å for Sn", "note": "The lattice lengths are the unstrained crystal's, and the bare levels the strained film's.", "bare_work_function_eV": 3.71}, "fit": "2 cells of Nb₃Sn(110) on 10 of Ti₂AlN(0001), with [001] along [1-100], in 76.7 Å² and 144 atoms; the film is strained by −0.6% and −2.6% in the plane and +1.6% along its normal", "values": {"work_of_separation_J_per_m2": 4.13, "shortest_distance_across_A": 2.39, "contact_potential_eV": -1.17}, "standard_errors": {}, "definitions": {"work_of_separation_J_per_m2": "The energy to part the interface into two relaxed slabs, with the film still strained.", "shortest_distance_across_A": "The shortest distance between an atom of the substrate and one of the film.", "contact_potential_eV": "The film's work function less the substrate's, on the bare faces that join."}, "search": ["the learned potential PET-MAD, with D3's dispersion, relaxed 48 placings of 6 pairs of endings, and has a work of separation of 4.80 J/m² for this one", "Ti₂AlN ends, before relaxing and in one cell of its face, in Ti, N at 1.2 Å, Ti at 2.3 Å", "Nb₃Sn ends, before relaxing and in one cell of its face, in Nb₂, Nb₂ at 0.9 Å, Nb₂ at 1.9 Å, Sn₂ at 2.8 Å"], "other_endings": ["in the same DFT with Ti₂AlN ending in Al, Ti at 2.2 Å, which ranks 0.28 J/m² behind: contact potential −0.33 eV and work of separation 3.88 J/m², with a bare work function of 4.05 eV for Ti₂AlN and Nb–Al nearest across (its joined cell's furthest atom, of Al, moved 1.62 Å; less sure, for a rearranged joined cell)", "in the same DFT with Nb₃Sn ending in Sn, Nb₂ at 0.9 Å, Nb₂ at 1.9 Å, Nb₂ at 2.8 Å (the cut goes through a plane of Sn₂, and leaves it partly filled, with Sn), which ranks 0.35 J/m² behind: contact potential −0.34 eV and work of separation 3.82 J/m², with a bare work function of 4.54 eV for Nb₃Sn and Nb–Ti nearest across (its joined cell's furthest atom, of Nb, moved 1.86 Å; less sure, for a rearranged joined cell)"], "bonding": "shortest distance across 2.39 Å (Nb–Ti, the film's atom first); contacts within 1.17 times their covalent radii and 0.7 Å of both atoms' shortest: Nb–Ti 26.1 per nm² at 2.39–3.60 Å", "structure": {"cell_A": [[0.0, 5.153, 0.0], [-14.876, 0.0, 0.0], [0.0, 0.0, 40.96]], "symbols": "Al Ti N Ti Al Ti N Ti Al Ti N Ti Al Ti N Ti Al Ti N Ti Al Ti N Ti Al Ti N Ti Al Ti N Ti Al Ti N Ti Al Ti N Ti Al Ti N Ti Al Ti N Ti Al Ti N Ti Al Ti N Ti Al Ti N Ti Al Ti N Ti Al Ti N Ti Al Ti N Ti Al Ti N Ti Al Ti N Ti Sn Sn Nb Nb Nb Nb Nb Nb Sn Sn Nb Nb Nb Nb Nb Nb Sn Sn Nb Nb Nb Nb Nb Nb Sn Sn Nb Nb Nb Nb Nb Nb Sn Sn Nb Nb Nb Nb Nb Nb Sn Sn Nb Nb Nb Nb Nb Nb Sn Sn Nb Nb Nb Nb Nb Nb Sn Sn Nb Nb Nb Nb Nb Nb", "substrate_atoms": 80, "positions_from_the_learned_potential_A": [[-11.9, 1.71, 6.8], [-10.41, 0.86, 9.03], [-11.9, 0.0, 10.2], [-11.9, 1.72, 11.36], [-10.41, 0.86, 13.56], [-11.93, 1.71, 15.77], [-11.91, 0.01, 16.92], [-10.36, 0.84, 17.94], [-13.39, 4.29, 6.8], [-11.9, 3.43, 9.03], [-13.39, 2.58, 10.2], [-13.39, 4.29, 11.36], [-11.9, 3.44, 13.56], [-13.4, 4.32, 15.81], [-13.38, 2.58, 16.96], [-11.84, 3.42, 18.04], [-8.92, 1.71, 6.8], [-7.44, 0.86, 9.03], [-8.93, 0.0, 10.2], [-8.93, 1.72, 11.36], [-7.44, 0.86, 13.56], [-8.91, 1.7, 15.75], [-8.88, 5.11, 16.9], [-7.43, 0.83, 18.14], [-10.41, 4.29, 6.8], [-8.93, 3.43, 9.03], [-10.41, 2.58, 10.2], [-10.41, 4.29, 11.36], [-8.93, 3.44, 13.56], [-10.41, 4.28, 15.76], [-10.39, 2.56, 16.88], [-8.93, 3.41, 18.13], [-5.95, 1.71, 6.8], [-4.46, 0.86, 9.03], [-5.95, 0.0, 10.2], [-5.95, 1.72, 11.36], [-4.46, 0.86, 13.56], [-5.96, 1.7, 15.75], [-5.97, 5.13, 16.87], [-4.52, 0.84, 18.02], [-7.44, 4.29, 6.8], [-5.95, 3.43, 9.03], [-7.44, 2.58, 10.2], [-7.44, 4.29, 11.36], [-5.95, 3.44, 13.56], [-7.45, 4.27, 15.75], [-7.49, 2.54, 16.9], [-6.0, 3.41, 17.94], [-2.97, 1.71, 6.8], [-1.49, 0.86, 9.03], [-2.98, 0.0, 10.2], [-2.98, 1.72, 11.36], [-1.49, 0.86, 13.56], [-2.96, 1.74, 15.8], [-2.99, 0.0, 16.95], [-1.5, 0.89, 18.12], [-4.46, 4.29, 6.8], [-2.98, 3.43, 9.03], [-4.46, 2.58, 10.2], [-4.46, 4.29, 11.36], [-2.98, 3.44, 13.56], [-4.44, 4.29, 15.77], [-4.45, 2.59, 16.91], [-3.01, 3.47, 18.28], [-14.87, 1.71, 6.8], [-13.39, 0.86, 9.03], [-0.0, 0.0, 10.2], [-0.0, 1.72, 11.36], [-13.39, 0.86, 13.56], [-14.87, 1.73, 15.83], [-14.86, 0.03, 16.99], [-13.36, 0.89, 18.27], [-1.49, 4.29, 6.8], [-0.0, 3.43, 9.03], [-1.49, 2.58, 10.2], [-1.49, 4.29, 11.36], [-14.88, 3.44, 13.56], [-1.49, 4.3, 15.83], [-1.51, 2.6, 16.99], [-14.87, 3.46, 18.12], [-6.39, 1.06, 34.16], [-2.61, 3.64, 34.16], [-14.63, 3.64, 33.21], [-1.81, 1.07, 33.2], [-4.5, 2.35, 32.27], [-4.5, 4.93, 32.27], [-1.64, 3.64, 31.38], [-14.79, 1.06, 31.37], [-2.65, 1.06, 30.37], [-6.35, 3.64, 30.37], [-3.56, 3.64, 29.45], [-5.43, 1.06, 29.45], [-0.78, 2.35, 28.5], [-0.78, 4.93, 28.5], [-5.42, 3.64, 27.58], [-3.57, 1.06, 27.58], [-6.36, 1.06, 26.61], [-2.64, 3.64, 26.6], [-14.72, 3.64, 25.63], [-1.7, 1.06, 25.63], [-4.52, 2.36, 24.7], [-4.51, 4.93, 24.7], [-1.72, 3.63, 23.8], [-14.71, 1.05, 23.8], [-2.59, 1.06, 22.92], [-6.4, 3.64, 22.83], [-3.56, 3.68, 21.83], [-5.39, 1.09, 21.73], [-0.71, 2.23, 20.82], [-0.83, 4.8, 20.81], [-5.36, 3.91, 20.17], [-3.27, 1.27, 20.23], [-13.83, 1.06, 34.16], [-10.05, 3.64, 34.16], [-7.19, 3.64, 33.21], [-9.24, 1.07, 33.2], [-11.94, 2.35, 32.27], [-11.93, 4.93, 32.27], [-9.08, 3.64, 31.38], [-7.36, 1.06, 31.37], [-10.09, 1.06, 30.37], [-13.78, 3.64, 30.37], [-11.0, 3.64, 29.45], [-12.87, 1.06, 29.45], [-8.22, 2.35, 28.5], [-8.22, 4.93, 28.5], [-12.86, 3.64, 27.58], [-11.0, 1.06, 27.58], [-13.79, 1.06, 26.61], [-10.08, 3.64, 26.6], [-7.28, 3.64, 25.63], [-9.14, 1.06, 25.63], [-11.92, 2.35, 24.71], [-11.91, 4.94, 24.71], [-9.17, 3.63, 23.74], [-7.25, 1.06, 23.74], [-10.03, 1.06, 22.84], [-13.83, 3.64, 22.92], [-11.04, 3.67, 21.74], [-12.87, 1.1, 21.83], [-8.17, 2.27, 20.77], [-8.27, 4.85, 20.77], [-13.15, 3.82, 20.23], [-11.07, 1.28, 20.18]], "relaxed_positions_A": [[-11.9, 1.71, 6.8], [-10.41, 0.86, 9.03], [-11.9, 0.0, 10.2], [-11.9, 1.72, 11.36], [-10.41, 0.86, 13.56], [-11.91, 1.71, 15.8], [-11.91, 0.01, 16.95], [-10.38, 0.84, 18.06], [-13.39, 4.29, 6.8], [-11.9, 3.43, 9.03], [-13.39, 2.58, 10.2], [-13.39, 4.29, 11.36], [-11.9, 3.44, 13.56], [-13.39, 4.33, 15.82], [-13.38, 2.59, 16.98], [-11.86, 3.43, 18.07], [-8.92, 1.71, 6.8], [-7.44, 0.86, 9.03], [-8.93, 0.0, 10.2], [-8.93, 1.72, 11.36], [-7.44, 0.86, 13.56], [-8.91, 1.69, 15.79], [-8.9, 5.12, 16.95], [-7.44, 0.83, 18.17], [-10.41, 4.29, 6.8], [-8.93, 3.43, 9.03], [-10.41, 2.58, 10.2], [-10.41, 4.29, 11.36], [-8.93, 3.44, 13.56], [-10.4, 4.28, 15.79], [-10.39, 2.55, 16.91], [-8.92, 3.41, 18.16], [-5.95, 1.71, 6.8], [-4.46, 0.86, 9.03], [-5.95, 0.0, 10.2], [-5.95, 1.72, 11.36], [-4.46, 0.86, 13.56], [-5.97, 1.7, 15.78], [-5.97, 5.13, 16.9], [-4.5, 0.85, 18.06], [-7.44, 4.29, 6.8], [-5.95, 3.43, 9.03], [-7.44, 2.58, 10.2], [-7.44, 4.29, 11.36], [-5.95, 3.44, 13.56], [-7.45, 4.27, 15.79], [-7.47, 2.54, 16.94], [-5.98, 3.41, 18.05], [-2.97, 1.71, 6.8], [-1.49, 0.86, 9.03], [-2.98, 0.0, 10.2], [-2.98, 1.72, 11.36], [-1.49, 0.86, 13.56], [-2.97, 1.75, 15.81], [-2.99, 0.01, 16.97], [-1.51, 0.9, 18.14], [-4.46, 4.29, 6.8], [-2.98, 3.43, 9.03], [-4.46, 2.58, 10.2], [-4.46, 4.29, 11.36], [-2.98, 3.44, 13.56], [-4.45, 4.29, 15.79], [-4.46, 2.59, 16.95], [-3.0, 3.47, 18.3], [-14.87, 1.71, 6.8], [-13.39, 0.86, 9.03], [-0.0, 0.0, 10.2], [-0.0, 1.72, 11.36], [-13.39, 0.86, 13.56], [-14.87, 1.73, 15.84], [-14.86, 0.03, 17.01], [-13.37, 0.89, 18.31], [-1.49, 4.29, 6.8], [-0.0, 3.43, 9.03], [-1.49, 2.58, 10.2], [-1.49, 4.29, 11.36], [-14.88, 3.44, 13.56], [-1.5, 4.31, 15.84], [-1.51, 2.61, 17.01], [-14.86, 3.48, 18.14], [-6.38, 1.07, 34.27], [-2.6, 3.65, 34.27], [-14.62, 3.64, 33.31], [-1.8, 1.07, 33.31], [-4.49, 2.36, 32.38], [-4.49, 4.93, 32.38], [-1.63, 3.64, 31.48], [-14.79, 1.07, 31.48], [-2.64, 1.07, 30.48], [-6.34, 3.64, 30.48], [-3.55, 3.64, 29.55], [-5.43, 1.07, 29.55], [-0.77, 2.36, 28.61], [-0.77, 4.93, 28.61], [-5.42, 3.64, 27.68], [-3.56, 1.06, 27.68], [-6.35, 1.06, 26.71], [-2.63, 3.64, 26.71], [-14.71, 3.64, 25.74], [-1.7, 1.06, 25.74], [-4.51, 2.37, 24.82], [-4.49, 4.95, 24.82], [-1.73, 3.68, 23.89], [-14.68, 1.1, 23.9], [-2.59, 1.11, 23.02], [-6.4, 3.7, 22.94], [-3.53, 3.71, 21.92], [-5.38, 1.15, 21.86], [-0.65, 2.2, 20.87], [-0.88, 4.78, 20.87], [-5.41, 4.12, 20.26], [-3.2, 1.3, 20.29], [-13.82, 1.07, 34.27], [-10.04, 3.65, 34.27], [-7.18, 3.64, 33.31], [-9.24, 1.07, 33.31], [-11.93, 2.36, 32.38], [-11.93, 4.93, 32.38], [-9.07, 3.64, 31.48], [-7.35, 1.07, 31.48], [-10.08, 1.07, 30.48], [-13.78, 3.64, 30.48], [-10.99, 3.64, 29.55], [-12.86, 1.07, 29.55], [-8.21, 2.36, 28.61], [-8.21, 4.93, 28.61], [-12.85, 3.64, 27.68], [-11.0, 1.06, 27.68], [-13.78, 1.06, 26.71], [-10.07, 3.64, 26.71], [-7.28, 3.64, 25.74], [-9.13, 1.06, 25.74], [-11.92, 2.38, 24.82], [-11.91, 4.95, 24.82], [-9.17, 3.69, 23.88], [-7.24, 1.12, 23.88], [-10.01, 1.12, 22.94], [-13.82, 3.68, 23.02], [-11.03, 3.72, 21.86], [-12.88, 1.12, 21.92], [-8.05, 2.3, 20.85], [-8.36, 4.88, 20.85], [-13.2, 3.86, 20.29], [-11.0, 1.52, 20.27]], "largest_force_eV_per_A": 0.069}, "run_times": ["structure search with the learned potential PET-MAD and D3 (144 atoms): 305 s on 16 vCPUs (AMD EPYC).", "r²SCAN+rVV10 relaxation of a slab in our DFT code, 7 runs (64 to 144 atoms): 23 to 745 s each on 16 vCPUs (AMD EPYC, Intel Xeon).", "r²SCAN+rVV10 single point of a slab in our DFT code, 7 runs (64 to 144 atoms): 28 to 261 s each on 16 vCPUs (AMD EPYC, Intel Xeon)."]}